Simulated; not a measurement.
{"formula": "BaSrZr2O6", "space_group": "P4/mmm", "property": "spin–orbit splittings at the band edges", "method": {"name": "r²SCAN with spin–orbit coupling", "program": "dft", "known_error": "In our tests on 11 semiconductors with no atom heavier than tellurium, r²SCAN's split-off energies were typically 5% under the measured ones (in Carrier and Wei, arXiv:cond-mat/0403409), while its gaps are usually too narrow, and its spin splittings have had only one test against measurement (Sakano et al., arXiv:1205.3005)."}, "notes": ["The bands, and so the gap, were made self-consistent with spin–orbit coupling, with no atom moved.", "The crystal has an inversion, which with time reversal keeps every level twofold, so no band's spins are split.", "The remaining notes are on the crystal's structure and ground state.", "The gap in r²SCAN is typically 20 to 30% too narrow, by our tests."], "structure": {"cell": {"a": 4.176, "c": 8.352}, "sites": [["Ba", "1a", 0, 0, 0], ["Sr", "1b", 0, 0, 0.5], ["Zr", "2h", 0.5, 0.5, 0.2534], ["O", "1c", 0.5, 0.5, 0], ["O", "1d", 0.5, 0.5, 0.5], ["O", "4i", 0, 0.5, 0.2567]], "relaxed_in": "r²SCAN", "starting_structure": "a calculated one from the Materials Project"}, "values": {"r²SCAN_gap_without_the_coupling_eV": 3.81, "r²SCAN_gap_with_the_coupling_eV": 3.78, "valence_top_at": "M", "conduction_bottom_at": "Γ", "valence_spin_splitting_meV": 0, "valence_spin_splitting_coefficient_α_eV_Å": 0, "conduction_split_off_energy_eV": 0.08, "conduction_spin_splitting_meV": 0, "conduction_spin_splitting_coefficient_α_eV_Å": 0}, "ground_state": {"method": "r²SCAN", "program": "dft", "energy_above_hull_meV_per_atom": 25, "magnetic_order": "none"}, "notes_on_the_results": {"notes": ["Without the coupling, the conduction edge at Γ has three levels within 3.9 meV. With it, the second pair of levels there lies 2.8 meV higher than the first, and the third 81 meV higher. That fits one threefold level which the crystal field has split, with a split-off energy of 80 meV, though the levels' orbitals weren't examined.", "Without the coupling, the valence edge isn't a threefold level that lies clear of the other bands, so it gets no split-off energy."]}, "run_times": {"this_property": ["r²SCAN+SOC single point with band energies (10 atoms, 64 k-points, with a search for the band edges over many further k-points): 10 s on 16 vCPUs (AMD EPYC)."]}}